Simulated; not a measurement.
{"formula": "C6H6OS4", "space_group": "Cc", "property": "electric field gradients and quadrupole couplings", "method": {"name": "r²SCAN+rVV10", "program": "dft", "known_error": "In our tests on 74 crystals, 83 quadrupole couplings of various elements lay typically 10% from the measured ones, and within 25% four times in five, though small ones can be far off."}, "notes": ["The gradients are for atoms at rest. Vzz is the tensor's principal value of largest size. A coupling is the size of eQVzz/h, for the isotope's tabulated quadrupole moment Q (Stone, IAEA, INDC(NDS)-0833, 2021). A site's number counts its element's sites in the structure's order.", "Our tests had no ²H. Where water or a CH₃, NH₃ or NH₄ group turns, a measured coupling is an average, and can be far smaller.", "The remaining notes are on the crystal's structure and ground state.", "In a crystal of molecules, the gap in r²SCAN+rVV10 was typically 35 to 45% narrower than by G₀W₀ in our tests."], "caution": "Some of these results are doubtful; see the notes after them.", "structure": {"cell": {"a": 16.194, "b": 4.308, "c": 12.944, "beta": 108.88}, "sites": [["C", "4a", 0, 0.0837, 0], ["C", "4a", 0.1338, 0.2099, 0.6383], ["C", "4a", 0.1568, 0.1637, 0.5476], ["C", "4a", 0.295, 0.1943, 0.8084], ["C", "4a", 0.3366, 0.0897, 0.6368], ["C", "4a", 0.3615, 0.2351, 0.7496], ["H", "4a", 0.2779, 0.0488, 0.3126], ["H", "4a", 0.3143, 0.1494, 0.1369], ["H", "4a", 0.3212, 0.2815, 0.8919], ["H", "4a", 0.3779, 0.4804, 0.7468], ["H", "4a", 0.3919, 0.0889, 0.6061], ["H", "4a", 0.4212, 0.1187, 0.8001], ["O", "4a", 0.4308, 0.2888, 0.4557], ["S", "4a", 0.0326, 0.0634, 0.6354], ["S", "4a", 0.0827, 0.0345, 0.9396], ["S", "4a", 0.1934, 0.4122, 0.7555], ["S", "4a", 0.253, 0.2881, 0.5276]], "relaxed_in": "r²SCAN+rVV10", "starting_structure": "a measured one from the Crystallography Open Database"}, "values": {"sites": {"C1": {"Vzz_1e21_V_per_m2": -2.33, "asymmetry": 0.85}, "C2": {"Vzz_1e21_V_per_m2": 1.64, "asymmetry": 0.48}, "C3": {"Vzz_1e21_V_per_m2": 1.55, "asymmetry": 0.54}, "C4": {"Vzz_1e21_V_per_m2": 3.06, "asymmetry": 0.26}, "C5": {"Vzz_1e21_V_per_m2": 2.98, "asymmetry": 0.24}, "C6": {"Vzz_1e21_V_per_m2": -0.73, "asymmetry": 0.59}, "H1": {"Vzz_1e21_V_per_m2": 2.76, "asymmetry": 0.04, "isotope": "2H", "quadrupole_coupling_size_MHz": 0.191, "highest_NQR_line_MHz": 0.145}, "H2": {"Vzz_1e21_V_per_m2": 2.68, "asymmetry": 0.04, "isotope": "2H", "quadrupole_coupling_size_MHz": 0.185, "highest_NQR_line_MHz": 0.141}, "H3": {"Vzz_1e21_V_per_m2": 2.73, "asymmetry": 0.06, "isotope": "2H", "quadrupole_coupling_size_MHz": 0.189, "highest_NQR_line_MHz": 0.144}, "H4": {"Vzz_1e21_V_per_m2": 2.75, "asymmetry": 0.02, "isotope": "2H", "quadrupole_coupling_size_MHz": 0.19, "highest_NQR_line_MHz": 0.144}, "H5": {"Vzz_1e21_V_per_m2": 2.71, "asymmetry": 0.03, "isotope": "2H", "quadrupole_coupling_size_MHz": 0.187, "highest_NQR_line_MHz": 0.142}, "H6": {"Vzz_1e21_V_per_m2": 2.67, "asymmetry": 0.03, "isotope": "2H", "quadrupole_coupling_size_MHz": 0.184, "highest_NQR_line_MHz": 0.14}, "O": {"Vzz_1e21_V_per_m2": -12.2, "asymmetry": 0.31, "Vzz_axis": "at 90° to its shortest bond (to C)", "isotope": "17O", "quadrupole_coupling_size_MHz": 7.57, "highest_NQR_line_MHz": 2.23}, "S1": {"Vzz_1e21_V_per_m2": 17.2, "asymmetry": 0.88, "isotope": "33S", "quadrupole_coupling_size_MHz": 28.9, "highest_NQR_line_MHz": 16.2}, "S2": {"Vzz_1e21_V_per_m2": 17.4, "asymmetry": 0.86, "isotope": "33S", "quadrupole_coupling_size_MHz": 29.2, "highest_NQR_line_MHz": 16.3}, "S3": {"Vzz_1e21_V_per_m2": -25.6, "asymmetry": 0.75, "isotope": "33S", "quadrupole_coupling_size_MHz": 42.9, "highest_NQR_line_MHz": 23.4}, "S4": {"Vzz_1e21_V_per_m2": -25.7, "asymmetry": 0.73, "isotope": "33S", "quadrupole_coupling_size_MHz": 43.2, "highest_NQR_line_MHz": 23.4}}}, "ground_state": {"method": "r²SCAN+rVV10", "program": "dft", "energy_above_hull_meV_per_atom": 189, "magnetic_order": "none"}, "notes_on_the_results": {"notes": ["By Löwdin's projections, O's p orbital along the axis of Vzz holds 1.76 electrons, and the two across it 1.48 each on average. These counts move charge from anions to cations, so they compare only between sites with like neighbours, and to about 0.03 electron. In our tests such counts followed large changes of a gradient, but not always those of about 10%.", "Where the asymmetry is near 1, Vzz's sign and axis say little.", "The remaining notes are on the crystal's structure and ground state.", "Its volume ends 6% smaller than in the measured structure from which it began. The calculation leaves out thermal and zero-point expansion."]}, "run_times": {"this_property": ["r²SCAN+rVV10 single point with electric field gradients (34 atoms, 120 k-points): 21 s on 16 vCPUs (Intel Xeon).", "r²SCAN+rVV10 single point (34 atoms, 120 k-points): 45 s on 16 vCPUs (Intel Xeon).", "Together these used 18 vCPU-minutes."]}}